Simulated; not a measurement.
{"formula": "K2Ca(CO3)2", "space_group": "R-3m", "property": "the elastic constants, and the bulk, shear and Young's moduli", "method": {"name": "small strains, starting from the crystal as relaxed in r²SCAN+D4", "program": "our DFT code", "run_in": "r²SCAN+D4", "as_run": ["Our DFT code strained the relaxed crystal, in r²SCAN+D4."], "by_quantity": ["bulk modulus: r²SCAN+D4, Hill's mean"], "in_general": "The cell is strained slightly along each independent direction, its atoms are relaxed, and the elastic constants are read from the stresses, in the ground state's own method and magnetic order. The moduli are Hill's means for a dense polycrystal at 0 K. They say how a perfect crystal gives at first, and nothing of when it yields or breaks. Our DFT code, VASP or ABINIT gives the forces and stresses, and our own scripts fit the constants to them. Outside our DFT code they also relax the atoms, and they correct VASP's stress for its cutoff."}, "notes": ["Our DFT code strained the relaxed crystal, in r²SCAN+D4."], "caution": "Some of these results are doubtful; see the notes after them.", "structure": {"cell": {"a": 5.372, "c": 17.88}, "sites": [["K", "6c", 0, 0, 0.2089], ["Ca", "3a", 0, 0, 0], ["C", "6c", 0, 0, 0.4127], ["O", "18h", 0.1384, 0.8616, 0.5869]], "relaxed_in": "r²SCAN+D4", "starting_structure": "a measured one from the Crystallography Open Database"}, "values": {"bulk_modulus_in_GPa": 55, "shear_modulus_in_GPa": 24, "Young's_modulus_in_GPa": 63}, "notes_on_the_results": {"notes": ["Elastic constants in GPa (atoms relaxed under strains of about 1%, x along a and y in the plane of a and b): C₁₁ = 133, C₁₂ = 42.8, C₁₃ = 34.2, C₃₃ = 55.8, C₄₄ = 13.3, C₁₄ = −4.8.", "A polycrystal, by Hill's mean: bulk modulus 55.0 GPa, shear modulus 24.1 GPa, Young's modulus 63.0 GPa, Poisson's ratio 0.31. The crystal is so anisotropic that the mean is only a rough guide, since Reuss's and Voigt's bounds put the shear modulus between 19.9 and 28.3 GPa.", "A scan of these strained cells with the program dftd4 found no sharp step in D4."]}, "run_times": {"this_calculation": ["Our DFT code, r²SCAN+D4 relaxation in a fixed cell for the elastic constants, 4 runs (11 atoms, 196 k-points, 6 steps): 7 to 8 s each on 16 vCPUs (AMD EPYC), summing to 29 s.", "Our DFT code, r²SCAN+D4 relaxation in a fixed cell for the elastic constants (11 atoms, 196 k-points, 3 steps): 7 s on 4 vCPUs (AMD EPYC).", "dftd4, D4 dispersion coefficients under strain (11 atoms): 1 s on 4 vCPUs (AMD EPYC).", "Together these used 8.3 vCPU-minutes."]}}